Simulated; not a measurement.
{"formula": "K3OCl", "space_group": "Pnma", "property": "large polarons", "method": {"name": "r²SCAN+rVV10, by Fröhlich's model and Feynman's solution of it, from the band masses, the Born charges and the vibrations at Γ, with the response to a field in r²SCAN", "program": "dft", "known_error": "In our tests on six simple semiconductors and halides, the electrons' coupling lay within 20% of the value that follows from measurements in five (listed by Devreese, arXiv:cond-mat/0004497) and was half of it in CuCl (whose measured phonon we took from memory), and holes, edges of d or f bands and compounds of Pb, Bi or Po weren't tested."}, "notes": ["Masses are in electron masses, at the polar phonons' energy from each band edge, and α is the Fröhlich coupling. The model leaves out short-range forces, which can trap a carrier whatever its α.", "Here k is in the reciprocal vectors of the cell that is given.", "The remaining notes are on the crystal's structure and ground state.", "The gap in r²SCAN+rVV10 is typically 20 to 30% too narrow, by our tests."], "caution": "Some of these results are doubtful; see the notes after them.", "values": {"electron_frohlich_coupling": 3.92, "electron_polaron_binding_meV": 126, "electron_polaron_mass_m_e": 1.1, "hole_frohlich_coupling": 9.63, "hole_polaron_binding_meV": null, "hole_polaron_mass_m_e": null, "mean_longitudinal_polar_phonon_meV": 30}, "structure": {"cell": {"a": 7.265, "b": 10.146, "c": 7.09}, "sites": [["K", "4c", 0.022, 0.25, 0.0721], ["K", "8d", 0.2082, 0.0383, 0.7069], ["O", "4a", 0, 0, 0], ["Cl", "4c", 0.4532, 0.25, 0.9876]], "relaxed_in": "r²SCAN+rVV10", "starting_structure": "a calculated one from the Materials Project"}, "ground_state": {"method": "r²SCAN+rVV10", "program": "dft", "energy_above_hull_meV_per_atom": 23, "magnetic_order": "none"}, "notes_on_the_results": {"notes": ["ε∞ is 2.58 and ε₀ is 8.65, and 1/ε∞ − 1/ε₀, as a mean over directions, is 0.272. The longitudinal polar modes that screen most lie between 13 and 43 meV. One mean stands for them only roughly.", "Electrons, at Γ: the conductivity mass is 0.43, and α uses ⟨√m⟩² = 0.43. Summed over the polar modes, α is 3.92, and with a mean phonon of 30 meV the length √(ħ/2mω) is 17.1 Å. The polaron is bound by 126 meV, and its mass is 1.1.", "Holes, at Γ: the conductivity mass is 2.3, and α uses ⟨√m⟩² = 2.6, over 3 bands. Summed over the polar modes, α is 9.63, and with a mean phonon of 30 meV the length √(ħ/2mω) is 6.9 Å. The polaron is bound by 386 meV, and its mass is 250. With the band's anisotropy, the coupling adds to the polaron's mass, to first order, as α = 11.00 would in a round band. The bands' mixing, which is left out, would make the polaron heavier. By direction and band, the masses run from about 0.82 to 11 or more, so one mass stands for them only roughly. The polaron's binding and mass count as no value, since so strongly coupled a carrier may well trap itself and hop, which a large polaron's model doesn't describe. The conductivity mass and the polaron's mass are unsure, since they depend on how the band is interpolated and averaged between the calculated directions. Another valley at a point near k = (0.47, 0, 0.47), 0.07 eV further from the gap, is left out.", "Each band within 0.12 eV of an edge is calculated out to 0.4 Å⁻¹ from it, and interpolated smoothly between the calculated directions. The conductivity mass is from the carriers' mean squared speed in those bands, by Boltzmann's weights. Their kT is set to two fifths of the phonons' energy, so that a parabolic band's current would be carried at that energy.", "For the coupling and the range of masses, a band is taken as a parabola in each direction, which understates α and the polaron's mass where it flattens further out. Where it doesn't reach the phonons' energy, the parabola is fitted where it comes nearest to that, and is rough. In the coupling, a split-off band counts by its Boltzmann factor at 300 K, or is left out if it's over 0.04 eV away and flat in some direction. A polaron's mass is the conductivity mass times the factor that Feynman's whole solution gives for the ellipsoid that best fits its band.", "With so narrow a calculated gap, ε∞ and a light band's mass can be far off, and the polarons' values with them.", "The remaining notes are on the crystal's structure and ground state.", "Only estimates put some other structures of this formula higher, so one may still be lower. They rest on stored DFT results in the DFT code's r²SCAN, shifted by a fit to the scale of the DFT code's r²SCAN+rVV10. Only the shift depends on structures that a learned potential relaxed."]}, "run_times": {"this_property": ["r²SCAN+rVV10 finite-difference Γ-point phonons with their ground state (20 atoms, 54 k-points): 2.7 min on 16 vCPUs (AMD EPYC).", "r²SCAN DFPT permittivity and Born charges with their ground state (20 atoms, 54 k-points, further k-points of its own for the field's response): 38 s on 16 vCPUs (AMD EPYC).", "r²SCAN+rVV10 single point with band energies (20 atoms, 24 k-points, bands at 56 k-points): 14 s on 16 vCPUs (AMD EPYC).", "r²SCAN+rVV10 single point with band energies, 3 runs (20 atoms, 24 k-points): from 14 s (bands at 4 k-points) to 21 s (bands at 7 k-points) on 4 vCPUs (AMD EPYC), summing to 56 s.", "Together these used 61 vCPU-minutes."]}}